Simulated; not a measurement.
{"formula": "K4CaUSi4O14", "space_group": "P-4n2", "property": "lattice thermal conductivity", "of": {"temperature_K": 300}, "method": {"name": "harmonic phonons by finite displacements in r²SCAN", "program": "Our DFT code for the forces and phonopy 4.13 for the interpolation, with our own scripts for the force constants and sums", "known_error": "In our tests of r²SCAN, 11 of 136 crystals with a measured structure had an imaginary mode, and in 7 crystals whose lowest mode was at 20i to 73i cm⁻¹, VASP's lay within 9 cm⁻¹ of it."}, "notes": ["The vibrations are calculated without spin–orbit coupling, which can shift them with such heavy atoms.", "The remaining notes are on the crystal's structure and ground state.", "Where empty 5f levels set the gap, that in r²SCAN can be far narrower than a hybrid functional's, and we haven't tested it against measurement.", "With spin–orbit coupling a gap in r²SCAN is usually too narrow, so it needn't be nearer the real one than the gap without."], "caution": "Some of these results are doubtful; see the notes after them.", "structure": {"cell": {"a": 9.398, "c": 8.333}, "sites": [["K", "4f", 0.1559, 0.3441, 0.25], ["K", "4g", 0.2887, 0.7887, 0.25], ["Ca", "2a", 0, 0, 0], ["U", "2b", 0, 0, 0.5], ["Si", "8i", 0.117, 0.6189, 0.5531], ["O", "4e", 0, 0, 0.2786], ["O", "4f", 0.3854, 0.1146, 0.25], ["O", "4h", 0, 0.5, 0.0086], ["O", "8i", 0.0523, 0.77, 0.4932], ["O", "8i", 0.0867, 0.7692, 0.018]], "relaxed_in": "r²SCAN", "starting_structure": "a calculated one from the Materials Project"}, "values": {"conductivity_W_per_m_K": null}, "ground_state": {"method": "r²SCAN", "program": "our DFT code", "energy_above_hull_meV_per_atom": 0, "magnetic_order": "none"}, "notes_on_the_results": {"notes": ["No conductivity was calculated, since the Boltzmann equation needs every phonon to be real.", "There are imaginary modes at 6 of the 6 wavevectors that were calculated. The lowest calculated mode is 70i cm⁻¹ at M. It has 89% of its kinetic energy on O. O moves furthest. So the crystal would distort at 0 K, unless zero-point motion prevents it. Heat can make such a structure stable, which harmonic phonons can't show.", "The remaining notes are on the crystal's structure and ground state.", "The ground state's band edges weren't searched for again with spin–orbit coupling, so its gap with that may be too wide."]}, "run_times": {"this_property": ["Our DFT code, r²SCAN single point, 172 runs: from 19 s (48 atoms, 32 k-points) to 3.4 min (96 atoms, 16 k-points) on 16 vCPUs, summing to 2.8 h.", "Our DFT code, r²SCAN DFPT permittivity and Born charges with their ground state (48 atoms, 24 k-points, 96-point k-mesh for the field's response in a reduced basis): 2.0 min on one H100 GPU.", "phonopy, phonon spectrum and thermal properties from given force constants (48 atoms): 8 s on 4 vCPUs (AMD EPYC).", "phonopy, phonon density of states from given force constants (48 atoms): 3 s on 4 vCPUs (AMD EPYC).", "Together these used 45 vCPU-hours and 2.0 min of an H100."]}}